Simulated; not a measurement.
{"material": "amorphous P₂Zr₂O₉ on Si", "family": "amorphous insulators on silicon, germanium and other cubic channels", "design": {"channel": "Si", "host": "P", "guest": "Zr", "share": 0.5, "nitrogen": 0}, "what": "one periodic stack of amorphous P₂Zr₂O₉ and Si(001), with two interfaces", "formula": "Zr18O97P18Si88", "method": "A stack is periodic, with two abrupt interfaces on Si(001), and has no native oxide, interlayer, hydrogen or fixed charge. The insulator has just enough extra anions to take the electrons of the faces' cut bonds. The insulator was melted and quenched between the faces by the learned potential PET-MAD, with every mass set to 25 u, under restraints that keep the channel whole, its back bonds free of anions, the anions apart and the film unpolarised. Then r²SCAN relaxed it for up to about eight steps at one k-point, with the channel's inner planes held, and lined up the two sides by the potentials at their atoms. The insulator's edges are medians over 6 cells of the glass alone, which PET-MAD quenched and r²SCAN relaxed. They are from PBE0 with 1/ε∞ of exact exchange, in one snapshot of PET-MAD's zero-point and 300 K vibrations. The channel's edges are HSE06's at r²SCAN's lattice, with the valence edge raised as spin–orbit coupling raises r²SCAN's. The code is our DFT code, but for the channel's lattice and spin–orbit shift and the glass's ε∞, which are VASP's.", "check_against_measurements": {"summary": "This method failed its check, against internal photoemission from one group on 12 channels and photoemission from seven groups on silicon. Between channels, a change in the insulator's conduction edge over the channel's valence edge was 0.68 eV off (root mean square), where 0.5 was allowed and predicting no change gives 0.70. A change of insulator was 0.69 eV off for electrons, against 0.64, and 0.87 for holes, against 0.92. Without silica, both were about twice as far off as predicting no change. Against internal photoemission, the conduction edges of insulators other than silica lay 0.5 eV too low on silicon, on average, and 0.5 eV too high on germanium. Barriers for holes were 0.7 eV too high on average, and Al₂O₃'s and HfO₂'s on silicon 0.9 to 2.3 eV too high. Nine of the alloy channels weren't compared, SiGe among them. The channel's gap, which the barrier for electrons subtracts, is unchecked, as are the density, the permittivity and the bonds.", "properties": {}}, "caveats": ["The potential feels no long-range field, and it sets where the ions near the interface end up, and so the interface's dipole. Melting eight pairs again in r²SCAN moved their mean barriers by up to 0.7 eV, and the standard errors leave that out.", "A stack has a gap if r²SCAN gives it over 0.3 eV at its one k-point. The others are averaged in, and the mean is unsound if they are the majority.", "By our own rule, a cell is partly crystallised if its cations' strongest Bragg peak is over half a perfect crystal's. Glassy ones have 0.15 to 0.4 of it, and some lie between.", "The hybrid's gaps of these glasses can miss those of real films by about 2 eV either way. Silica's is 9.9 eV against a measured 8.9 (Afanas'ev and Stesmans, 2000)."], "against_photoemission": "This very pair wasn't compared. In the check's ZrO₂ on Si, the insulator's conduction edge over the channel's valence edge is 0.57 eV below the median of 3 series of measurements (whose values span 1.0 eV), and the barrier for holes is 0.30 eV above the median of 3 series of measurements (whose values span 0.6 eV). This design may miss by another amount.", "this_stack": {"electron_barrier_ev": 1.667, "hole_barrier_ev": 4.829, "r2scan_gap_at_one_k_point_ev": 1.032}, "mean_of_all_stacks": {"electron_barrier_ev": 2.319, "hole_barrier_ev": 4.177, "percent_with_a_gap": 80.0}, "partly_crystallised": false, "strongest_bragg_peak_of_the_cations": 0.184, "mean_atom_of_the_channel_faces": {"bonds_to_insulator_anions": 2.125, "bonds_to_insulator_cations": 0.0, "bonds_along_the_face": 0.0, "share_with_under_four_bonds": 0.0}, "largest_force_left_ev_angstrom": 0.127, "quench_ps": 13.8, "structure_from_learned_potential": {"lattice_angstrom": [[10.88, 0.0, 0.0], [0.0, 10.88, 0.0], [0.0, 0.0, 32.7]], "sites_fractional": [["Si", 0.9725, 0.9738, 0.4159], ["Si", 0.2716, 0.2801, 0.4154], ["Si", 0.0213, 0.5373, 0.4163], ["Si", 0.2334, 0.74, 0.4213], ["Si", 0.5198, 0.0209, 0.4163], ["Si", 0.7143, 0.2387, 0.4153], ["Si", 0.4757, 0.4846, 0.4129], ["Si", 0.766, 0.7727, 0.4103], ["Si", 0.124, 0.3845, 0.3759], ["Si", 0.3741, 0.1284, 0.3758], ["Si", 0.1255, 0.8764, 0.3763], ["Si", 0.3698, 0.6335, 0.3756], ["Si", 0.6181, 0.3776, 0.3717], ["Si", 0.8719, 0.131, 0.3779], ["Si", 0.6225, 0.8825, 0.3723], ["Si", 0.878, 0.6297, 0.3721], ["Si", 0.0003, 0.2524, 0.3351], ["Si", 0.2499, 0.0016, 0.3343], ["Si", 0.0044, 0.7538, 0.3319], ["Si", 0.2501, 0.504, 0.333], ["Si", 0.4967, 0.2484, 0.3316], ["Si", 0.7533, 0.0055, 0.3327], ["Si", 0.4993, 0.7512, 0.3332], ["Si", 0.751, 0.5009, 0.3327], ["Si", 0.125, 0.125, 0.2911], ["Si", 0.375, 0.375, 0.2911], ["Si", 0.125, 0.625, 0.2911], ["Si", 0.375, 0.875, 0.2911], ["Si", 0.625, 0.125, 0.2911], ["Si", 0.875, 0.375, 0.2911], ["Si", 0.625, 0.625, 0.2911], ["Si", 0.875, 0.875, 0.2911], ["Si", 0.0, 0.0, 0.2495], ["Si", 0.25, 0.25, 0.2495], ["Si", 0.0, 0.5, 0.2495], ["Si", 0.25, 0.75, 0.2495], ["Si", 0.5, 0.0, 0.2495], ["Si", 0.75, 0.25, 0.2495], ["Si", 0.5, 0.5, 0.2495], ["Si", 0.75, 0.75, 0.2495], ["Si", 0.125, 0.375, 0.2079], ["Si", 0.375, 0.125, 0.2079], ["Si", 0.125, 0.875, 0.2079], ["Si", 0.375, 0.625, 0.2079], ["Si", 0.625, 0.375, 0.2079], ["Si", 0.875, 0.125, 0.2079], ["Si", 0.625, 0.875, 0.2079], ["Si", 0.875, 0.625, 0.2079], ["Si", 0.0, 0.25, 0.1664], ["Si", 0.25, 0.0, 0.1664], ["Si", 0.0, 0.75, 0.1664], ["Si", 0.25, 0.5, 0.1664], ["Si", 0.5, 0.25, 0.1664], ["Si", 0.75, 0.0, 0.1664], ["Si", 0.5, 0.75, 0.1664], ["Si", 0.75, 0.5, 0.1664], ["Si", 0.125, 0.125, 0.1248], ["Si", 0.375, 0.375, 0.1248], ["Si", 0.125, 0.625, 0.1248], ["Si", 0.375, 0.875, 0.1248], ["Si", 0.625, 0.125, 0.1248], ["Si", 0.875, 0.375, 0.1248], ["Si", 0.625, 0.625, 0.1248], ["Si", 0.875, 0.875, 0.1248], ["Si", 0.003, 0.9931, 0.0852], ["Si", 0.2555, 0.2465, 0.083], ["Si", 0.9996, 0.496, 0.0852], ["Si", 0.2574, 0.747, 0.0821], ["Si", 0.5085, 0.0001, 0.0806], ["Si", 0.7499, 0.2504, 0.0838], ["Si", 0.5007, 0.4967, 0.0823], ["Si", 0.7547, 0.7561, 0.0805], ["Si", 0.1118, 0.3595, 0.0448], ["Si", 0.3802, 0.1224, 0.0393], ["Si", 0.1274, 0.8688, 0.0428], ["Si", 0.375, 0.6148, 0.0384], ["Si", 0.6283, 0.3751, 0.0405], ["Si", 0.8528, 0.0955, 0.0475], ["Si", 0.6862, 0.9322, 0.0404], ["Si", 0.8789, 0.6192, 0.0434], ["Si", 1.0, 0.2075, 0.007], ["Si", 0.2232, 0.0181, 0.0021], ["Si", 0.027, 0.7162, 0.0038], ["Si", 0.2195, 0.5, 0.0042], ["Si", 0.5256, 0.2307, 0.9983], ["Si", 0.6711, 0.9963, 0.9707], ["Si", 0.499, 0.6438, 0.9787], ["Si", 0.734, 0.5243, 0.0005], ["O", 0.9741, 0.5165, 0.9092], ["O", 0.8673, 0.8711, 0.4268], ["O", 0.3137, 0.1804, 0.594], ["O", 0.8066, 0.9801, 0.9481], ["O", 0.0637, 0.937, 0.5782], ["O", 0.8505, 0.8095, 0.8936], ["O", 0.7334, 0.6894, 0.8106], ["O", 0.1969, 0.1443, 0.8908], ["O", 0.816, 0.4404, 0.7667], ["O", 0.3098, 0.2376, 0.7707], ["O", 0.7417, 0.2175, 0.8179], ["O", 0.7011, 0.7077, 0.4504], ["Zr", 0.7317, 0.8627, 0.8335], ["O", 0.9922, 0.4088, 0.6196], ["O", 0.3489, 0.2017, 0.6918], ["O", 0.3935, 0.8947, 0.8913], ["O", 0.0083, 0.3278, 0.7762], ["Zr", 0.0931, 0.4713, 0.6689], ["O", 0.7943, 0.0116, 0.8723], ["O", 0.2263, 0.5055, 0.6226], ["P", 0.0462, 0.8888, 0.7995], ["O", 0.9485, 0.2616, 0.489], ["O", 0.7379, 0.2632, 0.8949], ["Zr", 0.1807, 0.3585, 0.7912], ["O", 0.9921, 0.0738, 0.6502], ["O", 0.4224, 0.493, 0.6965], ["O", 0.2708, 0.4302, 0.9628], ["P", 0.3517, 0.6136, 0.701], ["Zr", 0.4076, 0.8588, 0.5055], ["Zr", 0.0831, 0.1539, 0.4924], ["O", 0.8805, 0.3931, 0.5548], ["Zr", 0.4456, 0.3267, 0.7343], ["Zr", 0.2356, 0.6821, 0.5854], ["O", 0.3456, 0.465, 0.7795], ["O", 0.3612, 0.0714, 0.8284], ["P", 0.3945, 0.4068, 0.9359], ["O", 0.5412, 0.7246, 0.5042], ["O", 0.4983, 0.6123, 0.8105], ["O", 0.0933, 0.7639, 0.7777], ["O", 0.0552, 0.6478, 0.8428], ["O", 0.3863, 0.6678, 0.7465], ["Zr", 0.7072, 0.1258, 0.7629], ["O", 0.8565, 0.22, 0.737], ["O", 0.5945, 0.1959, 0.711], ["O", 0.7022, 0.5502, 0.5053], ["O", 0.2606, 0.9674, 0.9577], ["O", 0.2519, 0.9931, 0.6469], ["P", 0.1268, 0.2336, 0.8642], ["O", 0.8776, 0.8372, 0.5431], ["O", 0.5426, 0.1994, 0.8573], ["P", 0.9934, 0.3482, 0.5779], ["O", 0.424, 0.04, 0.5367], ["O", 0.6429, 0.6451, 0.9918], ["Zr", 0.6741, 0.5222, 0.7986], ["P", 0.3802, 0.5984, 0.7885], ["O", 0.7537, 0.042, 0.6995], ["O", 0.9302, 0.8642, 0.821], ["O", 0.4753, 0.9566, 0.4577], ["O", 0.1285, 0.6113, 0.9888], ["O", 0.9516, 0.4046, 0.7056], ["O", 0.3139, 0.9527, 0.7398], ["Zr", 0.3672, 0.9209, 0.6838], ["O", 0.1125, 0.3894, 0.5534], ["P", 0.02, 0.7589, 0.6548], ["O", 0.2883, 0.7885, 0.4647], ["P", 0.673, 0.2706, 0.8545], ["O", 0.527, 0.1491, 0.783], ["O", 0.7734, 0.4625, 0.9581], ["O", 0.6025, 0.7938, 0.8824], ["O", 0.9323, 0.7908, 0.6175], ["O", 0.9492, 0.503, 0.4578], ["O", 0.2055, 0.2241, 0.4554], ["P", 0.6203, 0.6332, 0.4806], ["O", 0.6217, 0.1265, 0.427], ["O", 0.9638, 0.7588, 0.9621], ["O", 0.0088, 0.2079, 0.578], ["P", 0.8694, 0.9496, 0.9056], ["O", 0.2054, 0.0972, 0.5374], ["P", 0.9066, 0.3532, 0.7459], ["Zr", 0.283, 0.3956, 0.5755], ["O", 0.1956, 0.357, 0.8535], ["O", 0.1523, 0.7634, 0.639], ["O", 0.3771, 0.3813, 0.4287], ["O", 0.7485, 0.9643, 0.7799], ["O", 0.9992, 0.2639, 0.8793], ["O", 0.1235, 0.1793, 0.8191], ["O", 0.273, 0.6618, 0.8135], ["Zr", 0.0029, 0.6939, 0.9061], ["O", 0.1623, 0.7755, 0.9029], ["O", 0.469, 0.7511, 0.9451], ["O", 0.0325, 0.0151, 0.4589], ["O", 0.1353, 0.1374, 0.7183], ["O", 0.4826, 0.5136, 0.9546], ["O", 0.1569, 0.2567, 0.6509], ["Zr", 0.9511, 0.0333, 0.7028], ["O", 0.7325, 0.3204, 0.4559], ["O", 0.5326, 0.5515, 0.4544], ["O", 0.1991, 0.3615, 0.7148], ["O", 0.0706, 0.7135, 0.561], ["P", 0.4979, 0.0936, 0.8258], ["O", 0.9919, 0.8525, 0.689], ["Zr", 0.2091, 0.948, 0.9008], ["O", 0.9883, 0.6293, 0.6684], ["P", 0.6341, 0.0984, 0.6765], ["O", 0.1132, 0.5377, 0.7778], ["O", 0.5778, 0.4168, 0.7588], ["O", 0.005, 0.9778, 0.908], ["P", 0.1263, 0.6478, 0.8045], ["O", 0.6555, 0.1476, 0.6358], ["O", 0.567, 0.953, 0.9372], ["P", 0.509, 0.8461, 0.9114], ["Zr", 0.8852, 0.3648, 0.9211], ["O", 0.1125, 0.1168, 0.9948], ["O", 0.6336, 0.1389, 0.9797], ["O", 0.9484, 0.2701, 0.9663], ["P", 0.2119, 0.2332, 0.6933], ["O", 0.1284, 0.6349, 0.4297], ["O", 0.6469, 0.4082, 0.8466], ["O", 0.2145, 0.5973, 0.7005], ["O", 0.4538, 0.2885, 0.9584], ["P", 0.9802, 0.823, 0.5712], ["Zr", 0.841, 0.41, 0.4938], ["Zr", 0.1329, 0.0827, 0.6091], ["O", 0.3327, 0.8089, 0.5593], ["O", 0.3662, 0.2716, 0.53], ["P", 0.3392, 0.1446, 0.5483], ["O", 0.5712, 0.9796, 0.833], ["O", 0.1565, 0.9321, 0.8254], ["Zr", 0.2323, 0.065, 0.779], ["O", 0.5358, 0.9926, 0.6797], ["O", 0.0427, 0.9813, 0.7637], ["O", 0.3929, 0.7244, 0.675], ["O", 0.3255, 0.5489, 0.5523]]}, "structure_after_r2scan": {"lattice_angstrom": [[10.88, 0.0, 0.0], [0.0, 10.88, 0.0], [0.0, 0.0, 32.7]], "sites_fractional": [["Si", 0.9693, 0.9703, 0.415], ["Si", 0.271, 0.2801, 0.4142], ["Si", 0.0207, 0.5355, 0.4157], ["Si", 0.23, 0.7367, 0.4199], ["Si", 0.5195, 0.0204, 0.4155], ["Si", 0.7115, 0.2361, 0.4142], ["Si", 0.4735, 0.4824, 0.4122], ["Si", 0.7648, 0.7713, 0.4098], ["Si", 0.1227, 0.3835, 0.3756], ["Si", 0.3725, 0.1271, 0.3759], ["Si", 0.1231, 0.8748, 0.376], ["Si", 0.3692, 0.6324, 0.3755], ["Si", 0.6164, 0.3766, 0.3714], ["Si", 0.8709, 0.13, 0.3781], ["Si", 0.6215, 0.8811, 0.3723], ["Si", 0.8765, 0.628, 0.3724], ["Si", 0.9994, 0.2509, 0.3347], ["Si", 0.2488, 0.0002, 0.334], ["Si", 0.0027, 0.7519, 0.3317], ["Si", 0.2493, 0.5031, 0.3326], ["Si", 0.4954, 0.2471, 0.3314], ["Si", 0.7526, 0.0046, 0.3326], ["Si", 0.4988, 0.7503, 0.3328], ["Si", 0.7499, 0.4998, 0.3324], ["Si", 0.125, 0.125, 0.2911], ["Si", 0.375, 0.375, 0.2911], ["Si", 0.125, 0.625, 0.2911], ["Si", 0.375, 0.875, 0.2911], ["Si", 0.625, 0.125, 0.2911], ["Si", 0.875, 0.375, 0.2911], ["Si", 0.625, 0.625, 0.2911], ["Si", 0.875, 0.875, 0.2911], ["Si", 0.0, 0.0, 0.2495], ["Si", 0.25, 0.25, 0.2495], ["Si", 0.0, 0.5, 0.2495], ["Si", 0.25, 0.75, 0.2495], ["Si", 0.5, 0.0, 0.2495], ["Si", 0.75, 0.25, 0.2495], ["Si", 0.5, 0.5, 0.2495], ["Si", 0.75, 0.75, 0.2495], ["Si", 0.125, 0.375, 0.2079], ["Si", 0.375, 0.125, 0.2079], ["Si", 0.125, 0.875, 0.2079], ["Si", 0.375, 0.625, 0.2079], ["Si", 0.625, 0.375, 0.2079], ["Si", 0.875, 0.125, 0.2079], ["Si", 0.625, 0.875, 0.2079], ["Si", 0.875, 0.625, 0.2079], ["Si", 0.0, 0.25, 0.1664], ["Si", 0.25, 0.0, 0.1664], ["Si", 0.0, 0.75, 0.1664], ["Si", 0.25, 0.5, 0.1664], ["Si", 0.5, 0.25, 0.1664], ["Si", 0.75, 0.0, 0.1664], ["Si", 0.5, 0.75, 0.1664], ["Si", 0.75, 0.5, 0.1664], ["Si", 0.125, 0.125, 0.1248], ["Si", 0.375, 0.375, 0.1248], ["Si", 0.125, 0.625, 0.1248], ["Si", 0.375, 0.875, 0.1248], ["Si", 0.625, 0.125, 0.1248], ["Si", 0.875, 0.375, 0.1248], ["Si", 0.625, 0.625, 0.1248], ["Si", 0.875, 0.875, 0.1248], ["Si", 0.0031, 0.9921, 0.0851], ["Si", 0.2548, 0.2456, 0.083], ["Si", 0.9996, 0.4948, 0.0853], ["Si", 0.257, 0.7457, 0.0821], ["Si", 0.5088, 0.9986, 0.0811], ["Si", 0.7504, 0.2487, 0.0838], ["Si", 0.5007, 0.4946, 0.082], ["Si", 0.7549, 0.7533, 0.0809], ["Si", 0.108, 0.3552, 0.045], ["Si", 0.378, 0.1177, 0.0396], ["Si", 0.1242, 0.8642, 0.0425], ["Si", 0.3701, 0.6092, 0.0384], ["Si", 0.6252, 0.3681, 0.04], ["Si", 0.8512, 0.0928, 0.0474], ["Si", 0.6854, 0.9281, 0.0412], ["Si", 0.8751, 0.6139, 0.0435], ["Si", 0.998, 0.2021, 0.0071], ["Si", 0.2211, 0.0134, 0.003], ["Si", 0.0227, 0.7106, 0.0044], ["Si", 0.2147, 0.4942, 0.0042], ["Si", 0.5208, 0.2234, 0.998], ["Si", 0.6676, 0.9876, 0.9717], ["Si", 0.4939, 0.6323, 0.9788], ["Si", 0.7308, 0.5163, 0.0006], ["O", 0.9729, 0.5084, 0.9088], ["O", 0.8644, 0.869, 0.428], ["O", 0.3049, 0.1774, 0.593], ["O", 0.8015, 0.9722, 0.9474], ["O", 0.0469, 0.9367, 0.5777], ["O", 0.85, 0.8015, 0.8927], ["O", 0.7305, 0.682, 0.8094], ["O", 0.1931, 0.1378, 0.8898], ["O", 0.8141, 0.431, 0.763], ["O", 0.3101, 0.2323, 0.7693], ["O", 0.7404, 0.2099, 0.8154], ["O", 0.6979, 0.7056, 0.4499], ["Zr", 0.7287, 0.8554, 0.8335], ["O", 0.99, 0.4125, 0.6174], ["O", 0.3455, 0.1915, 0.6897], ["O", 0.392, 0.8866, 0.8916], ["O", 0.0079, 0.3201, 0.774], ["Zr", 0.0958, 0.467, 0.6655], ["O", 0.7926, 0.0031, 0.8717], ["O", 0.2254, 0.4997, 0.6186], ["P", 0.0454, 0.8828, 0.7985], ["O", 0.9436, 0.2562, 0.4898], ["O", 0.735, 0.2586, 0.8924], ["Zr", 0.1793, 0.3518, 0.7905], ["O", 0.9862, 0.0723, 0.6499], ["O", 0.4229, 0.4971, 0.6952], ["O", 0.2649, 0.4227, 0.9628], ["P", 0.3491, 0.6157, 0.6998], ["Zr", 0.4061, 0.8559, 0.5029], ["Zr", 0.0807, 0.1515, 0.4899], ["O", 0.8678, 0.3879, 0.5548], ["Zr", 0.438, 0.3265, 0.7305], ["Zr", 0.2237, 0.6835, 0.5806], ["O", 0.3418, 0.4602, 0.7779], ["O", 0.3597, 0.0642, 0.8274], ["P", 0.3879, 0.3977, 0.9359], ["O", 0.5382, 0.7207, 0.5038], ["O", 0.4968, 0.6067, 0.8083], ["O", 0.0941, 0.7569, 0.7775], ["O", 0.0541, 0.6454, 0.8433], ["O", 0.3771, 0.6661, 0.7462], ["Zr", 0.7042, 0.1189, 0.7604], ["O", 0.8576, 0.2123, 0.7342], ["O", 0.5905, 0.1918, 0.7091], ["O", 0.6999, 0.5487, 0.5051], ["O", 0.2584, 0.9634, 0.958], ["O", 0.2396, 0.9905, 0.6458], ["P", 0.1224, 0.226, 0.863], ["O", 0.8567, 0.8359, 0.5448], ["O", 0.5415, 0.1938, 0.8545], ["P", 0.9837, 0.3468, 0.5763], ["O", 0.4168, 0.0372, 0.5367], ["O", 0.6387, 0.636, 0.991], ["Zr", 0.6726, 0.5161, 0.7952], ["P", 0.3767, 0.593, 0.7875], ["O", 0.7484, 0.037, 0.6978], ["O", 0.9274, 0.8589, 0.8188], ["O", 0.4738, 0.9553, 0.4573], ["O", 0.1237, 0.6056, 0.9884], ["O", 0.9568, 0.3964, 0.7033], ["O", 0.3146, 0.9511, 0.7375], ["Zr", 0.3639, 0.9245, 0.6807], ["O", 0.1007, 0.3855, 0.5503], ["P", 0.0153, 0.7533, 0.6535], ["O", 0.286, 0.7866, 0.4637], ["P", 0.672, 0.2647, 0.8517], ["O", 0.5262, 0.1313, 0.7812], ["O", 0.772, 0.4551, 0.9579], ["O", 0.6017, 0.7862, 0.8824], ["O", 0.9234, 0.7853, 0.6175], ["O", 0.9487, 0.4975, 0.4573], ["O", 0.2052, 0.2234, 0.4548], ["P", 0.6181, 0.6301, 0.4797], ["O", 0.6203, 0.1249, 0.4283], ["O", 0.9581, 0.7528, 0.9624], ["O", 0.9998, 0.2075, 0.5797], ["P", 0.8667, 0.9415, 0.9055], ["O", 0.1954, 0.0914, 0.5376], ["P", 0.9076, 0.3452, 0.7429], ["Zr", 0.2754, 0.3983, 0.568], ["O", 0.1909, 0.3499, 0.8523], ["O", 0.1458, 0.7581, 0.6361], ["O", 0.3753, 0.3804, 0.4294], ["O", 0.7414, 0.9587, 0.7793], ["O", 0.9945, 0.2558, 0.8776], ["O", 0.1216, 0.1722, 0.8177], ["O", 0.2713, 0.653, 0.8142], ["Zr", 0.0013, 0.6859, 0.9075], ["O", 0.1603, 0.7699, 0.9042], ["O", 0.4649, 0.7357, 0.9433], ["O", 0.0326, 0.0098, 0.4582], ["O", 0.133, 0.1342, 0.7177], ["O", 0.4783, 0.5007, 0.9555], ["O", 0.1506, 0.2513, 0.6503], ["Zr", 0.9479, 0.0286, 0.7018], ["O", 0.7296, 0.3209, 0.4545], ["O", 0.5301, 0.5475, 0.4544], ["O", 0.2059, 0.3568, 0.7127], ["O", 0.0556, 0.7158, 0.5588], ["P", 0.4971, 0.0834, 0.8246], ["O", 0.9904, 0.8469, 0.6878], ["Zr", 0.2082, 0.9412, 0.9015], ["O", 0.9865, 0.6234, 0.6676], ["P", 0.6328, 0.098, 0.6739], ["O", 0.1102, 0.5309, 0.7785], ["O", 0.5714, 0.4064, 0.7573], ["O", 0.0019, 0.971, 0.9083], ["P", 0.1243, 0.6417, 0.8049], ["O", 0.6591, 0.1525, 0.6343], ["O", 0.5628, 0.9386, 0.9392], ["P", 0.5065, 0.8353, 0.9117], ["Zr", 0.8821, 0.3577, 0.9209], ["O", 0.1128, 0.1142, 0.9946], ["O", 0.6279, 0.1312, 0.9784], ["O", 0.9474, 0.2624, 0.9654], ["P", 0.2094, 0.2267, 0.6918], ["O", 0.1273, 0.6316, 0.4309], ["O", 0.6475, 0.4024, 0.843], ["O", 0.2129, 0.5943, 0.6978], ["O", 0.4452, 0.2784, 0.9582], ["P", 0.9644, 0.8221, 0.5706], ["Zr", 0.8371, 0.407, 0.4923], ["Zr", 0.1245, 0.0819, 0.6066], ["O", 0.3246, 0.8087, 0.5581], ["O", 0.3551, 0.2652, 0.5278], ["P", 0.3301, 0.1394, 0.5475], ["O", 0.5677, 0.9694, 0.8343], ["O", 0.155, 0.9265, 0.8246], ["Zr", 0.2326, 0.0588, 0.7779], ["O", 0.5331, 0.9935, 0.6748], ["O", 0.0441, 0.9741, 0.7624], ["O", 0.3905, 0.7279, 0.6751], ["O", 0.3055, 0.5525, 0.5448]]}, "definitions": "The barrier for holes is the channel's valence edge less the insulator's, and that for electrons is the insulator's conduction edge less the channel's. By our own rule, the glass's valence edge passes over one filled level for every 20 anions, which in oxides usually puts it 0.2 to 0.7 eV under the highest, and with nitrogen can put it further. Its conduction edge passes over up to as many empty levels that are spread over fewer than ten atoms.", "run_times": ["r²SCAN and HSE06 on the channel's crystal in our DFT code (8 atoms): 26 s on 16 vCPUs (Intel Xeon).", "melt, quench and vibrations of the glass with PET-MAD, 6 runs (104 atoms): 822 to 900 s each on 4 vCPUs (Intel Xeon).", "r²SCAN relaxation of the glass in our DFT code, 6 runs (104 atoms): 122 to 902 s each on 16 vCPUs (AMD EPYC, Intel Xeon).", "levels of the glass in our DFT code, once with HSE06 and twice with dielectric-dependent PBE0, 6 runs (104 atoms): 188 to 591 s each on 16 vCPUs (AMD EPYC, Intel Xeon).", "melt and quench of the insulator on the channel with PET-MAD, 10 runs (221 atoms): 608 to 1,240 s each on 16 vCPUs (AMD EPYC, Intel Xeon).", "r²SCAN relaxation of the stack in our DFT code, 10 runs (221 atoms): 130 to 341 s each on 16 vCPUs (AMD EPYC, Intel Xeon)."]}